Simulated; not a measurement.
{"formula": "SrPd2Sn2", "space_group": "I4/mmm", "property": "relaxed structure and formation energy", "method": {"name": "r²SCAN", "program": "dft", "known_error": "On alloys and other crystals with few anions or none in our tests, it missed measured formation enthalpies by 0.05 eV per atom and volumes by 1.5% on average. Its competing phases and elements may have used any of our builds. Put on one zero, their energies agreed within 0.13 meV per atom in nine of ten, but about one magnetic run in fifty ended in another state."}, "notes": ["A learned potential took the relaxation's first steps, and DFT finished it. No distortion of lower symmetry was looked for, except any that an order of spins or orbitals brings, so the crystal may be unstable against one.", "The values with spin–orbit coupling rest on a further run, with no atom moved. All the others leave it out.", "The hull is built from a list of measured and predicted phases of these elements, in the same method. Most of those were relaxed by a learned potential and then loosely by DFT, which in a few left the potential's cell as it was.", "In our tests the cohesive energies of 22 transition metals missed by 0.4 eV per atom on average, and a compound carries its elements' errors in proportion.", "The states at the Fermi level are averaged over about 0.1 eV.", "The formation energy is relative to fcc Sr (ferromagnetic in r²SCAN, unlike the real metal; the moments lower that metal by about 8 meV per Sr atom), fcc Pd (ferromagnetic in r²SCAN, unlike the real metal; the moments lower that metal by about 10 meV per Pd atom) and grey Sn.", "r²SCAN puts grey tin, the reference for Sn, about 0.1 eV per atom too far below white tin, the metal (against the real difference in Mehl et al., arXiv:2010.07168). So a metal's formation energy can be about 0.1 eV too high for each Sn atom, as our fit to measured intermetallics also finds, with a wide scatter. That changes its energy above the hull only where elemental Sn is a competing phase."], "caution": "Some of these results are doubtful; see the notes after them.", "values": {"formation_energy_eV_per_atom": -0.721, "energy_above_hull_meV_per_atom": 26, "cohesive_energy_eV_per_atom": 4.02, "band_gap_eV": 0.0, "states_at_fermi_level_per_eV_per_atom": 0.52, "unenhanced_sommerfeld_coefficient_mJ_per_K2_per_mol_of_atoms": 1.23, "density_g_per_cm3": 7.48, "volume_Å3_per_atom": 23.87, "magnetic_order": "none", "formation_energy_with_spin_orbit_eV_per_atom": -0.717, "band_gap_with_spin_orbit_eV": 0.0, "states_at_fermi_level_with_spin_orbit_per_eV_per_atom": 0.52, "dimensions_of_bonding": 3, "is_polar": false, "nearest_neighbours_Å": {"Pd–Sn": 2.65, "Sr–Pd": 3.58}, "neighbours": {"Sr": "8 Pd at 3.58 Å and 8 Sn at 3.63 Å [2 more Sn at 3.94 Å]", "Pd": "4 Sn at 2.65 Å, 4 Pd at 3.32 Å and 4 Sr at 3.58 Å", "Sn": "4 Pd at 2.65 Å, 1 Sn at 2.94 Å and 4 Sr at 3.63 Å [1 more Sr at 3.94 Å]"}, "lowest_mixture_of_other_formulas": [{"formula": "Sr2Pd3Sn5", "space_group": "Ibam", "share_of_atoms": 0.5, "formation_energy_eV_per_atom": -0.682, "structure_is_from": "OQMD"}, {"formula": "SrPd4Sn2", "space_group": "I4/mcm", "share_of_atoms": 0.35, "formation_energy_eV_per_atom": -0.678, "structure_is_by_analogy": true}, {"formula": "SrPdSn", "space_group": "P2_1/c", "share_of_atoms": 0.15, "formation_energy_eV_per_atom": -0.808, "structure_is_from": "Alexandria"}], "energy_above_that_mixture_meV_per_atom": -21}, "structure": {"cell": {"a": 4.697, "c": 10.821}, "sites": [["Sr", "2a", 0, 0, 0], ["Pd", "4d", 0, 0.5, 0.25], ["Sn", "4e", 0, 0, 0.3642]], "relaxed_in": "r²SCAN", "before_relaxation": {"source": "a calculated one from the Alexandria database", "space_group": "I4/mmm", "cell": {"a": 4.774, "c": 10.735}, "sites": [["Sr", "2a", 0, 0, 0], ["Pd", "4d", 0, 0.5, 0.25], ["Sn", "4e", 0, 0, 0.3627]]}}, "notes_on_the_results": {"notes": ["The crystal lies 26 meV per atom above another structure of this formula, one from OQMD in space group P2_1/m. That structure has a formation energy of −0.747 eV per atom and 23.3 Å³ per atom, and is listed with 10 atoms in its primitive cell. On its own mesh of k-points, that structure's gap is zero in r²SCAN.", "The relaxed crystal is itself among the listed phases, one built by analogy with a form of SrPd₂Ge₂.", "No lower state came from starting with parallel spins."]}, "run_times": {"relaxation_and_ground_state": ["The learned potential PET-MAD, first guess at the structure, which DFT may not use (5 atoms): 11 s on 4 vCPUs (AMD EPYC).", "r²SCAN single point, 5 runs (5 atoms): from 6 s (75 k-points, spin-polarised) to 13 s (864 k-points) on 4 vCPUs (Intel Xeon), summing to 47 s.", "r²SCAN relaxation (5 atoms, 400 k-points, 6 steps): 15 s on 4 vCPUs (Intel Xeon).", "r²SCAN single point with band energies (5 atoms, 400 k-points, bands at 172 k-points): 16 s on 4 vCPUs (Intel Xeon).", "r²SCAN single point with density of states (5 atoms, 147 k-points, 1,176-point k-mesh for the density of states): 16 s on 4 vCPUs (Intel Xeon).", "r²SCAN+SOC single point with density of states (5 atoms, 147 k-points, 1,176-point k-mesh for the density of states): 6 s on 16 vCPUs (AMD EPYC).", "Together these used 8.6 vCPU-minutes."]}}